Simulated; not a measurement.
{"case": "H as an interstitial at the interface of CoSi₂(110) on Si(110)", "method": "The results below are calculated by density functional theory, and not measured. Each follows the name of its functional. The learned potential PET-MAD relaxed 219 starting structures. From its lowest, the roomiest holes and displacements of the best, r²SCAN in our DFT code (PAW, 500 eV, Gaussian smearing of 0.1 eV) relaxed 30 to 0.02 eV/Å on a shifted 3×3 k-mesh, and gave the listed sites' values on 6×5. The slab has a dipole correction. Its two ends are held, at the distance that PET-MAD's relaxation or else the clean cell gave, unless r²SCAN's stress across it was over 0.3 GPa and so reset that. HSE06, also in our DFT code, ran on the whole cell at r²SCAN's structures. Its value is its difference from r²SCAN on 4×3, added to r²SCAN's. Taking that on 3×3 instead moves the energies and shifts that are given by up to 0.01 eV. For 3 of HSE06's sites our DFT code warned that a state with a gap or unpaired electrons might lie lower, which wasn't pursued. Band edges are the bulk crystal's in the same functional, placed in the cell by the potential at its atoms. For the lower density, only each region's lowest site, and any undistorted rival of a distorted one, were relaxed again by r²SCAN in a wider cell, with spin where they had it and values on 3×3. The meshes leave a change of under about 0.03 eV between the densities unresolved. A site has spin only where a moment is given. Nothing has spin–orbit coupling.", "check_against_measurements": "This method failed its check against measurements: r²SCAN missed 14 segregation and partition energies at silicides and germanides by 0.46 eV (root mean square), against 0.28 eV for guessing zero, though nearly all of those rest on one study each and about half weren't at equilibrium. Its shifts at the lowest site missed 22 measured changes in the effective barrier, mostly at unknown densities of dopant, by 0.26 eV, against 0.29 eV for guessing no change, and had the right sign for only 11 of the 15 that were 0.1 eV or more. No measurement tested the segregation energy from the semiconductor's interior, which site is lowest, the barriers themselves, or any value in HSE06 or at the lower density.", "numerical_checks": "In 24 cases at contacts, r²SCAN single points in VASP came within 0.08 eV of our DFT code's for one segregation energy each and any shift, and a finer k-mesh moved those by up to 0.04 eV. A longer search found no lower site for that energy but for a form of Se in Si that only a dense sheet can take. A slab thinner by a fifth moved four dopants' energies at one contact by up to 0.07 eV from the semiconductor's interior and 0.13 eV from the metal's.", "limits": "This is one ordered interface at 0 K, with one dopant atom in each cell. It has no steps, dislocations, vacancies, clusters or second phases, which can dominate a real sample, and nothing tests whether so much of the dopant would dissolve.", "interface": "Calculated figures here are r²SCAN's, unless another method is named. CoSi₂ (fluorite type, space group Fm-3m, with a = 5.32 Å before straining) is laid with its (110) face on Si(110), and its [0 0 1] direction along the semiconductor's [0 0 1]. The semiconductor has r²SCAN's own lattice, and the contact is strained to fit it, by +2.4% both along that direction and across it. That leaves it under a mean tension of 4.4 GPa, which a relaxed film lacks. That stress lowers a dopant's energy inside the contact by about 0.14 eV for each 5 Å³ that it adds, and does the opposite for one that shrinks the crystal. The Si ends in a plane of 6 Si. The next plane has 6 Si and 3 Co, and the one over it 6 Si and 3 Co. The bonds from the semiconductor to the contact, up to 1.2 times the sum of the covalent radii, are 3 Si–Si of 2.34 Å and 3 Si–Co of 2.32 Å. The slab has 29 Å of the semiconductor under 15 Å of the contact. The contact's far face is held on the strained crystal's sites, and is bare. Hydrogen closes every bond of the semiconductor's far face. The learned potential PET-MAD searched over where each crystal ends and how the two lie, with single atoms of Co and Si added or removed, and r²SCAN relaxed 7 of its lowest structures. The lowest of those was taken. Short anneals with that potential then found no lower arrangement of the same atoms. The search may have missed a lower structure, and kept only abrupt ones, so any mixing or further reaction of the two crystals is left out. The structure wasn't compared with a measured one.", "definitions": "The segregation energy is that of the cell with H on the lowest site found at the interface, less that with it on the lowest found in one side's interior, both as an interstitial. It is negative where the dopant prefers the interface, which reaches from about 3.9 Å under the boundary to 3.7 Å over it. The boundary is the height at which Si, below, meets CoSi₂. The energies in sites count from that lowest site at the interface. Every cell is neutral and has one dopant, so in an interior too the dopants form a sheet. Its carriers can pass to the other side, 1 to 2 nm away, so that reference isn't a bulk crystal's at a set Fermi level. The shift is the doped cell's barrier for electrons less the clean cell's, from the electrostatic potential at the deep atoms of each side, so that it includes any band bending in the first 1 to 2 nm. The barrier for holes changes by as much the other way. A barrier lies between the Fermi level and a band edge of bulk Si, and is negative where the Fermi level is in that band. H was also tried in place of Co or Si, with DFT only where the potential put that near the lowest. Sites that replace different atoms are compared at the chemical potentials that the crystals Si and CoSi₂ set.", "warnings": ["In r²SCAN the fit leaves CoSi₂ under a mean tension of 4.4 GPa, which can move a misfitting dopant's energy there by tenths of an eV from a relaxed film's."], "dopant_density_in_1e14_per_cm2": 1.59, "segregation_energy_eV": {"from the interior of Si": {"r2SCAN": -1.69, "HSE06": -1.86}, "from the interior of CoSi₂": {"r2SCAN": -0.87, "HSE06": -0.78}}, "electron_barrier_shift_eV": {"r2SCAN": 0.08, "HSE06": 0.11}, "lowest_site_at_the_interface": {"relaxed_in": "r2SCAN", "place": "the interface", "sort": "as an interstitial", "height_over_the_boundary_A": -0.1, "neighbours": "1 Co at 1.50 Å"}, "partition_energy_eV": {"inside CoSi₂ less inside Si": {"r2SCAN": -0.82, "HSE06": -1.08}}, "barriers_eV": {"r2SCAN": {"clean": {"for electrons": 0.33, "for holes": 0.45}, "doped": {"for electrons": 0.41, "for holes": 0.37}}, "HSE06": {"clean": {"for electrons": 0.45, "for holes": 0.7}, "doped": {"for electrons": 0.56, "for holes": 0.59}}}, "at_a_lower_density_in_r2SCAN": {"dopant_density_in_1e14_per_cm2": 0.8, "segregation_energy_eV": {"from the interior of Si": -1.73, "from the interior of CoSi₂": -0.87}, "electron_barrier_shift_eV": 0.04, "neighbours_at_the_interface": "1 Co at 1.49 Å"}, "sites": [{"relaxed_in": "r2SCAN", "place": "the interior of Si", "sort": "as an interstitial", "height_over_the_boundary_A": -17.4, "neighbours": "2 Si at 1.62 Å", "counts_as_the_interface": false, "energy_eV": {"r2SCAN": 1.69, "HSE06": 1.86}, "raises_the_upper_ends_levels_against_the_lowers_by_eV": {"r2SCAN": 0.33}}, {"relaxed_in": "r2SCAN", "place": "the interior of Si", "sort": "as an interstitial", "height_over_the_boundary_A": -16.4, "neighbours": "2 Si at 1.60 to 1.61 Å", "counts_as_the_interface": false, "energy_eV": {"r2SCAN": 1.72}, "raises_the_upper_ends_levels_against_the_lowers_by_eV": {"r2SCAN": 0.36}}, {"relaxed_in": "r2SCAN", "place": "the interface", "sort": "as an interstitial", "height_over_the_boundary_A": -2.3, "neighbours": "1 Si at 1.58 Å", "counts_as_the_interface": true, "energy_eV": {"r2SCAN": 1.17}, "electron_barrier_shift_eV": {"r2SCAN": 0.13}}, {"relaxed_in": "r2SCAN", "place": "the interface", "sort": "as an interstitial", "height_over_the_boundary_A": -1.3, "neighbours": "2 Si at 1.60 to 1.68 Å", "counts_as_the_interface": true, "energy_eV": {"r2SCAN": 0.86}, "electron_barrier_shift_eV": {"r2SCAN": -0.05}}, {"relaxed_in": "r2SCAN", "place": "the interface", "sort": "as an interstitial", "height_over_the_boundary_A": -1.3, "neighbours": "2 Si at 1.60 to 1.67 Å", "counts_as_the_interface": true, "energy_eV": {"r2SCAN": 0.87}, "electron_barrier_shift_eV": {"r2SCAN": -0.06}}, {"relaxed_in": "r2SCAN", "place": "the interface", "sort": "as an interstitial", "height_over_the_boundary_A": -0.1, "neighbours": "1 Co at 1.50 Å", "counts_as_the_interface": true, "energy_eV": {"r2SCAN": 0.0, "HSE06": 0.0}, "electron_barrier_shift_eV": {"r2SCAN": 0.08, "HSE06": 0.11}}, {"relaxed_in": "r2SCAN", "place": "the interior of CoSi₂", "sort": "as an interstitial", "height_over_the_boundary_A": 7.2, "neighbours": "1 Co at 1.45 Å", "counts_as_the_interface": false, "energy_eV": {"r2SCAN": 0.87}}, {"relaxed_in": "r2SCAN", "place": "the interior of CoSi₂", "sort": "as an interstitial", "height_over_the_boundary_A": 7.6, "neighbours": "1 Co at 1.45 Å", "counts_as_the_interface": false, "energy_eV": {"r2SCAN": 0.87, "HSE06": 0.78}}], "change_in_an_electrons_potential_energy": {"about": "In r²SCAN, with the dopant on that lowest site: the median over the other atoms in slices of 4 Å, against the deep atoms of Si.", "height_over_the_boundary_A": [-30, -26, -21, -17, -13, -10, -6, -2, 2, 6, 10, 15], "eV": [0.0, 0.0, 0.0, 0.0, 0.0, 0.0, 0.0, 0.01, -0.06, -0.07, -0.08, -0.08]}, "structures": {"about": "Cartesian positions in Å, both relaxed in r²SCAN. The doped one has the lowest site at the interface, and began from PET-MAD's relaxed structure. Atoms count from 1.", "cell": [[3.8496, 5.4442, 0.0], [-7.6993, 5.4442, 0.0], [0.0, 0.0, 59.6673]], "boundary_z": 37.56, "held_atoms": [1, 2, 3, 4, 13, 14, 15, 16, 25, 26, 27, 28, 37, 38, 39, 40, 41, 42, 142, 143, 144, 145, 146, 147, 160, 161, 162, 163, 164, 165, 178, 179, 180, 181, 182, 183], "clean": ["Si -1.931 8.171 7.786", "Si -3.855 4.066 7.786", "Si -3.855 5.439 9.695", "Si -1.931 6.798 9.695", "Si -1.931 8.159 11.618", "Si -3.856 4.076 11.617", "Si -3.856 5.435 13.541", "Si -1.931 6.797 13.541", "Si -1.932 8.156 15.465", "Si -3.856 4.073 15.465", "Si -3.857 5.433 17.390", "Si -1.932 6.794 17.390", "Si 1.919 2.726 7.786", "Si -3.856 9.510 7.786", "Si 3.844 5.439 9.695", "Si -5.780 6.798 9.695", "Si 1.919 2.715 11.618", "Si -3.856 9.520 11.617", "Si 3.843 5.435 13.541", "Si -5.781 6.797 13.541", "Si 1.918 2.712 15.465", "Si -3.856 9.518 15.465", "Si 3.842 5.433 17.390", "Si -5.782 6.794 17.390", "Si -1.930 2.726 7.786", "Si -0.006 4.066 7.786", "Si -0.006 5.439 9.695", "Si 1.919 6.798 9.695", "Si -1.931 2.715 11.617", "Si -0.006 4.075 11.617", "Si -0.007 5.435 13.541", "Si 1.918 6.797 13.540", "Si -1.932 2.712 15.465", "Si -0.007 4.073 15.465", "Si -0.007 5.433 17.390", "Si 1.918 6.794 17.390", "H -1.930 7.303 6.570", "H -3.856 4.933 6.570", "H -5.779 7.303 6.570", "H -3.856 10.378 6.570", "H -1.930 1.859 6.569", "H -0.006 4.934 6.570", "Si -1.933 8.154 19.315", "Si -3.857 4.071 19.314", "Si -3.858 5.431 21.239", "Si -1.933 6.792 21.240", "Si -1.933 8.152 23.165", "Si -3.858 4.069 23.162", "Si -3.859 5.429 25.087", "Si -1.934 6.790 25.090", "Si -1.934 8.149 27.016", "Si -3.859 4.066 27.010", "Si -3.859 5.426 28.933", "Si -1.934 6.787 28.943", "Si -1.935 8.147 30.871", "Si -3.859 4.063 30.853", "Si 1.917 2.710 19.315", "Si -3.857 9.515 19.314", "Si 3.841 5.431 21.239", "Si -5.782 6.792 21.240", "Si 1.916 2.708 23.165", "Si -3.858 9.513 23.162", "Si 3.841 5.429 25.087", "Si -5.783 6.790 25.090", "Si 1.915 2.705 27.016", "Si -3.859 9.511 27.010", "Si 3.840 5.426 28.933", "Si -5.784 6.787 28.943", "Si 1.915 2.703 30.871", "Si -3.859 9.507 30.853", "Si -1.933 2.710 19.315", "Si -0.008 4.071 19.314", "Si -0.008 5.431 21.239", "Si 1.917 6.792 21.240", "Si -1.933 2.708 23.165", "Si -0.008 4.069 23.162", "Si -0.009 5.429 25.087", "Si 1.916 6.790 25.090", "Si -1.934 2.705 27.016", "Si -0.009 4.066 27.010", "Si -0.010 5.426 28.933", "Si 1.915 6.787 28.943", "Si -1.935 2.703 30.871", "Si -0.010 4.063 30.853", "Si -3.861 5.427 32.769", "Si -1.935 6.786 32.802", "Si -1.937 8.145 34.738", "Si -3.861 4.051 34.671", "Si -3.864 5.401 36.583", "Si -1.937 6.866 36.732", "Si -3.852 9.702 38.624", "Co -1.927 8.334 38.517", "Si -3.853 7.217 38.647", "Co -3.852 5.763 40.330", "Si -5.778 4.417 40.329", "Si -5.775 7.059 40.430", "Co -1.929 8.495 42.187", "Si -3.858 7.157 42.209", "Si -3.851 9.812 42.200", "Si 3.839 5.427 32.769", "Si -5.785 6.786 32.802", "Si 1.913 2.701 34.737", "Si -3.861 9.495 34.671", "Si -3.865 10.845 36.583", "Si -5.787 6.866 36.732", "Si -0.002 4.258 38.624", "Co 1.922 2.890 38.517", "Si -0.003 1.773 38.647", "Co -0.002 0.319 40.330", "Si 1.921 4.417 40.329", "Si -1.925 1.615 40.430", "Co 1.920 3.050 42.187", "Si -0.008 1.713 42.209", "Si -0.002 4.367 42.200", "Si -0.011 5.427 32.769", "Si 1.914 6.786 32.802", "Si -1.937 2.701 34.737", "Si -0.012 4.051 34.671", "Si -0.015 5.401 36.582", "Si -1.938 1.421 36.732", "Si -3.852 4.258 38.624", "Co -1.927 2.890 38.517", "Si -0.003 7.217 38.647", "Co -0.002 5.763 40.330", "Si -1.928 4.417 40.329", "Si -1.926 7.059 40.430", "Co -1.929 3.050 42.187", "Si -0.008 7.157 42.209", "Si -3.851 4.367 42.200", "Co -0.007 5.763 44.041", "Si -1.934 4.454 44.033", "Si -1.929 7.079 44.030", "Co -1.931 3.039 45.856", "Si -0.009 7.176 45.861", "Si -3.854 4.348 45.863", "Co -0.009 5.762 47.708", "Si -1.936 4.451 47.682", "Si -1.931 7.069 47.681", "Co -1.935 3.035 49.510", "Si -0.013 7.189 49.512", "Si -3.857 4.328 49.501", "Co -0.012 5.755 51.332", "Si -1.937 4.436 51.332", "Si -1.937 7.074 51.332", "Co -1.938 3.033 53.167", "Si -0.013 7.158 53.167", "Si -3.863 4.352 53.167", "Co -0.007 0.319 44.040", "Si 1.915 4.454 44.033", "Si -1.929 1.635 44.030", "Co 1.919 3.039 45.857", "Si -0.008 1.732 45.861", "Si -0.005 4.348 45.863", "Co -0.009 0.318 47.708", "Si 1.913 4.451 47.682", "Si -1.931 1.625 47.681", "Co 1.914 3.035 49.510", "Si -0.013 1.745 49.512", "Si -0.007 4.328 49.501", "Co -0.012 0.311 51.332", "Si 1.913 4.436 51.332", "Si -1.937 1.630 51.332", "Co 1.912 3.033 53.167", "Si -0.013 1.714 53.167", "Si -0.013 4.352 53.167", "Co -3.856 5.763 44.041", "Si -5.784 4.454 44.033", "Si -5.779 7.079 44.030", "Co -1.931 8.483 45.856", "Si -3.858 7.176 45.861", "Si -3.855 9.793 45.863", "Co -3.858 5.762 47.708", "Si -5.786 4.451 47.682", "Si -5.780 7.069 47.681", "Co -1.935 8.480 49.510", "Si -3.863 7.190 49.512", "Si -3.857 9.772 49.501", "Co -3.862 5.755 51.332", "Si -5.787 4.436 51.332", "Si -5.787 7.074 51.332", "Co -1.938 8.477 53.167", "Si -3.863 7.158 53.167", "Si -3.863 9.796 53.167"], "doped": ["Si -1.931 8.171 7.759", "Si -3.855 4.066 7.759", "Si -3.855 5.439 9.667", "Si -1.931 6.798 9.668", "Si -1.933 8.162 11.589", "Si -3.858 4.079 11.589", "Si -3.860 5.442 13.512", "Si -1.935 6.803 13.513", "Si -1.937 8.166 15.436", "Si -3.861 4.083 15.436", "Si -3.863 5.446 17.360", "Si -1.938 6.807 17.361", "Si 1.919 2.726 7.759", "Si -3.855 9.510 7.759", "Si 3.844 5.439 9.668", "Si -5.780 6.798 9.668", "Si 1.917 2.718 11.589", "Si -3.858 9.523 11.590", "Si 3.840 5.442 13.512", "Si -5.784 6.803 13.513", "Si 1.913 2.722 15.436", "Si -3.861 9.527 15.436", "Si 3.836 5.446 17.360", "Si -5.788 6.807 17.361", "Si -1.930 2.726 7.759", "Si -0.006 4.066 7.759", "Si -0.006 5.439 9.667", "Si 1.919 6.798 9.667", "Si -1.933 2.718 11.588", "Si -0.008 4.079 11.589", "Si -0.010 5.442 13.512", "Si 1.915 6.803 13.512", "Si -1.937 2.722 15.436", "Si -0.012 4.083 15.436", "Si -0.014 5.446 17.360", "Si 1.911 6.807 17.361", "H -1.930 7.303 6.542", "H -3.856 4.933 6.542", "H -5.779 7.303 6.542", "H -3.856 10.378 6.542", "H -1.930 1.859 6.542", "H -0.006 4.934 6.542", "Si -1.940 8.170 19.285", "Si -3.865 4.087 19.285", "Si -3.867 5.450 21.208", "Si -1.942 6.811 21.210", "Si -1.944 8.174 23.133", "Si -3.869 4.091 23.133", "Si -3.871 5.454 25.055", "Si -1.946 6.815 25.059", "Si -1.948 8.178 26.983", "Si -3.872 4.095 26.979", "Si -3.873 5.459 28.901", "Si -1.948 6.820 28.910", "Si -1.949 8.184 30.835", "Si -3.875 4.101 30.824", "Si 1.909 2.725 19.285", "Si -3.865 9.531 19.285", "Si 3.832 5.450 21.208", "Si -5.792 6.811 21.210", "Si 1.905 2.729 23.134", "Si -3.869 9.535 23.133", "Si 3.828 5.453 25.055", "Si -5.796 6.815 25.060", "Si 1.901 2.733 26.985", "Si -3.873 9.538 26.979", "Si 3.824 5.457 28.901", "Si -5.800 6.818 28.912", "Si 1.896 2.736 30.840", "Si -3.877 9.540 30.821", "Si -1.940 2.725 19.285", "Si -0.015 4.087 19.285", "Si -0.018 5.450 21.208", "Si 1.907 6.811 21.210", "Si -1.944 2.729 23.134", "Si -0.019 4.091 23.133", "Si -0.021 5.453 25.056", "Si 1.904 6.815 25.060", "Si -1.948 2.733 26.985", "Si -0.023 4.094 26.980", "Si -0.025 5.457 28.902", "Si 1.900 6.819 28.912", "Si -1.952 2.736 30.840", "Si -0.027 4.097 30.825", "Si -3.877 5.475 32.737", "Si -1.949 6.830 32.765", "Si -1.941 8.186 34.698", "Si -3.872 4.108 34.642", "Si -3.841 5.461 36.561", "Si -1.938 6.944 36.706", "Si -3.843 9.731 38.563", "Co -1.935 8.383 38.526", "Si -3.838 7.222 38.683", "Co -3.869 5.746 40.342", "Si -5.780 4.399 40.369", "Si -5.772 7.068 40.419", "Co -1.931 8.487 42.231", "Si -3.856 7.153 42.214", "Si -3.849 9.810 42.192", "Si 3.819 5.459 32.738", "Si -5.808 6.823 32.773", "Si 1.889 2.735 34.712", "Si -3.880 9.525 34.642", "Si -3.946 10.909 36.531", "Si -5.803 6.889 36.706", "Si -0.001 4.276 38.613", "Co 1.942 2.906 38.503", "Si 0.010 1.790 38.633", "Co 0.013 0.316 40.308", "Si 1.935 4.413 40.321", "Si -1.920 1.614 40.418", "Co 1.922 3.048 42.191", "Si -0.003 1.706 42.203", "Si 0.001 4.357 42.198", "Si -0.029 5.463 32.742", "Si 1.896 6.820 32.771", "Si -1.963 2.745 34.699", "Si -0.035 4.092 34.652", "Si -0.042 5.441 36.571", "Si -1.978 1.475 36.698", "Si -3.857 4.280 38.586", "Co -1.933 2.901 38.514", "Si -0.027 7.232 38.677", "Co 0.010 5.756 40.341", "Si -1.934 4.418 40.325", "Si -1.928 7.058 40.441", "Co -1.923 3.043 42.185", "Si -0.007 7.154 42.214", "Si -3.850 4.352 42.208", "Co -0.001 5.752 44.042", "Si -1.930 4.439 44.036", "Si -1.924 7.050 44.045", "Co -1.930 3.032 45.864", "Si -0.005 7.168 45.863", "Si -3.854 4.342 45.863", "Co -0.009 5.758 47.710", "Si -1.936 4.451 47.682", "Si -1.931 7.065 47.683", "Co -1.935 3.035 49.508", "Si -0.014 7.188 49.510", "Si -3.858 4.327 49.504", "Co -0.012 5.755 51.332", "Si -1.937 4.436 51.332", "Si -1.937 7.074 51.332", "Co -1.938 3.033 53.167", "Si -0.013 7.158 53.167", "Si -3.863 4.352 53.167", "Co -0.005 0.319 44.038", "Si 1.921 4.448 44.036", "Si -1.926 1.634 44.026", "Co 1.923 3.033 45.861", "Si -0.006 1.728 45.860", "Si -0.001 4.341 45.866", "Co -0.006 0.315 47.707", "Si 1.915 4.451 47.681", "Si -1.930 1.617 47.684", "Co 1.915 3.034 49.507", "Si -0.013 1.742 49.513", "Si -0.006 4.325 49.505", "Co -0.012 0.311 51.332", "Si 1.913 4.436 51.332", "Si -1.937 1.630 51.332", "Co 1.912 3.033 53.167", "Si -0.013 1.714 53.167", "Si -0.013 4.352 53.167", "Co -3.851 5.756 44.043", "Si -5.783 4.465 44.044", "Si -5.776 7.079 44.028", "Co -1.929 8.476 45.856", "Si -3.856 7.171 45.862", "Si -3.853 9.790 45.862", "Co -3.859 5.757 47.706", "Si -5.784 4.448 47.680", "Si -5.780 7.061 47.683", "Co -1.936 8.478 49.508", "Si -3.863 7.186 49.511", "Si -3.857 9.770 49.501", "Co -3.862 5.755 51.332", "Si -5.787 4.436 51.332", "Si -5.787 7.074 51.332", "Co -1.938 8.477 53.167", "Si -3.863 7.158 53.167", "Si -3.863 9.796 53.167", "H -6.011 3.966 37.462"]}, "run_times": ["r²SCAN relaxation in our DFT code, 30 runs (183 to 366 atoms): 172 to 720 s each on 16 vCPUs (AMD EPYC, Intel Xeon).", "search of the dopant's sites with the learned potential PET-MAD (183 atoms): 723 s on 16 vCPUs (Intel Xeon).", "r²SCAN single point in our DFT code, 21 runs (2 to 184 atoms): 3 to 1,150 s each on 16 vCPUs (AMD EPYC).", "run in our DFT code that needed a larger machine, 4 runs (184 atoms): 950 to 1,441 s each on 16 vCPUs (AMD EPYC).", "r²SCAN relaxation in our DFT code, 6 runs (184 to 367 atoms): 303 to 1,324 s each on 32 vCPUs (AMD EPYC).", "r²SCAN relaxation in our DFT code (184 atoms): 8,206 s on 32 vCPUs (AMD EPYC).", "HSE06 single point in our DFT code, 8 runs (183 to 184 atoms): 327 to 498 s each on 32 vCPUs (AMD EPYC).", "r²SCAN single point in our DFT code, 4 runs (366 to 367 atoms): 238 to 617 s each on 32 vCPUs (AMD EPYC).", "r²SCAN band edges of a bulk crystal in our DFT code, 2 runs (2 atoms): 5 s each on 16 vCPUs (AMD EPYC).", "HSE06 band edges of a bulk crystal in our DFT code (2 atoms): 7 s on 16 vCPUs (AMD EPYC)."]}